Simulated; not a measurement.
{"series": "CH2C(CH2)NH2* → CH2C(CH2)NH* + H*, on the clean faces of conductors", "what_changes": "the face", "about": "These values are gathered from the members' own records, and the series may have further members that aren't given here. A pair of members is compared in the methods that have both. The methods disagree on it if two put it in opposite orders, each by more than any stated margin, and it's otherwise too close to tell if one is within that margin. Signs are counted likewise. A percentage is null where the mean size is within the margin. Agreement between methods doesn't show that they're right.", "quantities": [{"quantity": "the reaction's energy, in eV", "methods_and_checks": ["Plane-wave PAW DFT. rev-vdW-DF2 made the structures and vibrations, from starts that learned potentials proposed, and r²SCAN+rVV10, optB88-vdW and RPBE are single points on those structures. optB88-vdW is close kin to rev-vdW-DF2, so their agreement shows little, and RPBE has no dispersion, so it binds large fragments too weakly. A star marks what is adsorbed. Each fragment is alone in its cell on a clean face, where a film that grows is crowded and rough. Energies are electronic, with no zero-point energy unless they say so. Against 9 binding energies of H, O and small molecules on Ru, Rh and Ir, derived from measurements, the mean absolute error was 0.33 eV (29% of the mean size) in rev-vdW-DF2, 0.49 (43%) in r²SCAN+rVV10, 0.33 (29%) in optB88-vdW and 0.29 (25%) in RPBE. In rev-vdW-DF2, all of them were too strong. RPBE's error is mostly that of NH₃ and two alkanes, which it binds too weakly or not at all. In rev-vdW-DF2, 7 differences between them of over 0.2 eV (0.61 on average) were 25% off, and 100% had the right sign. So rev-vdW-DF2 missed our pass mark (0.2 eV and 25%, with differences under 50% off and 85% right in sign). Trends between faces are barely tested. No measured case had a halogen, a precursor or a large ligand, or was on Mo or a compound."], "members": [{"member": "CoSi₂(111)", "rev-vdW-DF2": -0.13, "r²SCAN+rVV10": -0.22, "optB88-vdW": -0.12, "RPBE": -0.02}, {"member": "Cu(111)", "rev-vdW-DF2": 0.61, "r²SCAN+rVV10": 0.45, "optB88-vdW": 0.66, "RPBE": 0.74}, {"member": "NiAl(100)", "rev-vdW-DF2": -1.07, "r²SCAN+rVV10": -1.19, "optB88-vdW": -1.13, "RPBE": -0.8}, {"member": "NiSi(010)", "rev-vdW-DF2": -0.31, "r²SCAN+rVV10": -0.46, "optB88-vdW": -0.33, "RPBE": -0.17}, {"member": "NiSi₂(111)", "rev-vdW-DF2": -0.28, "r²SCAN+rVV10": -0.37, "optB88-vdW": -0.33, "RPBE": -0.22}, {"member": "δ-Ni₂Si(100)", "rev-vdW-DF2": 0.51, "r²SCAN+rVV10": 0.48, "optB88-vdW": 0.54, "RPBE": 0.52}, {"member": "η₂-CuAl(001)", "rev-vdW-DF2": -0.38, "r²SCAN+rVV10": -0.33, "optB88-vdW": -0.5, "RPBE": -0.26}, {"member": "θ-CuAl₂(001)", "note": "CH2C(CH2)NH* moves an atom of the slab by 0.85 Å, so it doesn't simply lie on the face as that was cut.", "rev-vdW-DF2": -0.6, "r²SCAN+rVV10": -0.77, "optB88-vdW": -0.73, "RPBE": -0.46}], "agreement": {"margin": 0.05, "all methods but RPBE": {"on_each_member's_sign": {"agree": 8, "disagree": 0}, "on_each_pair's_order": {"agree": 24, "disagree": 1, "too_close_to_tell": 3}}, "all methods": {"on_each_member's_sign": {"agree": 7, "disagree": 0, "too_close_to_tell": 1}, "on_each_pair's_order": {"agree": 24, "disagree": 1, "too_close_to_tell": 3}}, "r²SCAN+rVV10 against rev-vdW-DF2": {"on_each_member's_sign": {"agree": 8, "disagree": 0}, "on_each_pair's_order": {"agree": 24, "disagree": 1, "too_close_to_tell": 3}, "mean_difference": -0.095, "mean_absolute_difference_as_percent_of_the_mean_size": 22.1, "mean_absolute_difference_in_changes_between_members_as_percent_of_their_mean_size": 13.3}, "optB88-vdW against rev-vdW-DF2": {"on_each_member's_sign": {"agree": 8, "disagree": 0}, "on_each_pair's_order": {"agree": 27, "disagree": 0, "too_close_to_tell": 1}, "mean_difference": -0.0362, "mean_absolute_difference_as_percent_of_the_mean_size": 12.1, "mean_absolute_difference_in_changes_between_members_as_percent_of_their_mean_size": 12.4}, "RPBE against rev-vdW-DF2": {"on_each_member's_sign": {"agree": 7, "disagree": 0, "too_close_to_tell": 1}, "on_each_pair's_order": {"agree": 26, "disagree": 0, "too_close_to_tell": 2}, "mean_difference": 0.122, "mean_absolute_difference_as_percent_of_the_mean_size": 25.2, "mean_absolute_difference_in_changes_between_members_as_percent_of_their_mean_size": 12.8}}}, {"quantity": "the barrier, as the rise from the reactants to the highest of them, the top and the products, in eV", "methods_and_checks": ["Plane-wave PAW DFT. rev-vdW-DF2 made the structures and vibrations, from starts that learned potentials proposed, and r²SCAN+rVV10, optB88-vdW and RPBE are single points on those structures. optB88-vdW is close kin to rev-vdW-DF2, so their agreement shows little, and RPBE has no dispersion, so it binds large fragments too weakly. A star marks what is adsorbed. Each fragment is alone in its cell on a clean face, where a film that grows is crowded and rough. Energies are electronic, with no zero-point energy unless they say so. Against 15 barriers of small molecules on Ru, Rh, Ir and NiAl, derived from measurements (three are those of functionals that match molecular beams, one of them RPBE), the mean absolute error was 0.41 eV (46% of the mean size) in rev-vdW-DF2, 0.50 (55%) in r²SCAN+rVV10, 0.35 (39%) in optB88-vdW and 0.16 (18%) in RPBE. On average rev-vdW-DF2 put the 7 from the gas 0.56 eV (77%) too low, the 5 splittings on the surface 0.29 eV (31%) too low and the 3 recombinations 0.28 eV (22%) too high. In rev-vdW-DF2, 29 differences between them of over 0.2 eV (0.87 on average) were 58% off, and 86% had the right sign. So rev-vdW-DF2 missed our pass mark (0.2 eV and 25%, with differences under 50% off and 85% right in sign). RPBE met it. Trends between faces are barely tested. No measured case had a halogen, a precursor or a large ligand, or was on Mo or a silicide."], "members": [{"member": "CoSi₂(111)", "rev-vdW-DF2": 0.92, "r²SCAN+rVV10": 0.95, "optB88-vdW": 0.95, "RPBE": 0.99}, {"member": "Cu(111)", "rev-vdW-DF2": 1.44, "r²SCAN+rVV10": 1.47, "optB88-vdW": 1.48, "RPBE": 1.45}, {"member": "NiAl(100)", "rev-vdW-DF2": 0.86, "r²SCAN+rVV10": 0.92, "optB88-vdW": 0.87, "RPBE": 1.08}, {"member": "NiSi(010)", "rev-vdW-DF2": 0.84, "r²SCAN+rVV10": 0.87, "optB88-vdW": 0.88, "RPBE": 0.99}, {"member": "NiSi₂(111)", "rev-vdW-DF2": 0.79, "r²SCAN+rVV10": 0.81, "optB88-vdW": 0.77, "RPBE": 0.78}, {"member": "δ-Ni₂Si(100)", "rev-vdW-DF2": 1.32, "r²SCAN+rVV10": 1.36, "optB88-vdW": 1.38, "RPBE": 1.36}, {"member": "η₂-CuAl(001)", "rev-vdW-DF2": 1.08, "r²SCAN+rVV10": 1.14, "optB88-vdW": 1.11, "RPBE": 1.23}, {"member": "θ-CuAl₂(001)", "note": "CH2C(CH2)NH* moves an atom of the slab by 0.85 Å, so it doesn't simply lie on the face as that was cut.", "rev-vdW-DF2": 0.99, "r²SCAN+rVV10": 1.0, "optB88-vdW": 0.99, "RPBE": 1.21}], "agreement": {"margin": 0.05, "all methods but RPBE": {"on_each_member's_sign": {"agree": 8, "disagree": 0}, "on_each_pair's_order": {"agree": 24, "disagree": 0, "too_close_to_tell": 4}}, "all methods": {"on_each_member's_sign": {"agree": 8, "disagree": 0}, "on_each_pair's_order": {"agree": 22, "disagree": 1, "too_close_to_tell": 5}}, "r²SCAN+rVV10 against rev-vdW-DF2": {"on_each_member's_sign": {"agree": 8, "disagree": 0}, "on_each_pair's_order": {"agree": 24, "disagree": 0, "too_close_to_tell": 4}, "mean_difference": 0.035, "mean_absolute_difference_as_percent_of_the_mean_size": 3.4, "mean_absolute_difference_in_changes_between_members_as_percent_of_their_mean_size": 7.6}, "optB88-vdW against rev-vdW-DF2": {"on_each_member's_sign": {"agree": 8, "disagree": 0}, "on_each_pair's_order": {"agree": 25, "disagree": 0, "too_close_to_tell": 3}, "mean_difference": 0.0237, "mean_absolute_difference_as_percent_of_the_mean_size": 2.8, "mean_absolute_difference_in_changes_between_members_as_percent_of_their_mean_size": 11.1}, "RPBE against rev-vdW-DF2": {"on_each_member's_sign": {"agree": 8, "disagree": 0}, "on_each_pair's_order": {"agree": 23, "disagree": 1, "too_close_to_tell": 4}, "mean_difference": 0.106, "mean_absolute_difference_as_percent_of_the_mean_size": 10.6, "mean_absolute_difference_in_changes_between_members_as_percent_of_their_mean_size": 40.0}}}]}